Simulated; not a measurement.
{"formula": "NaBaBi", "space_group": "P-62m", "property": "band gap under pressure", "method": {"name": "r²SCAN+rVV10, from cells of slightly less and more volume with the shape and atoms relaxed, at 0 K", "program": "dft", "known_error": "In our tests of r²SCAN on nine mostly stiff crystals without moments, the gap's dE/d ln V was on average 1.0 eV from the measured one and its dE/dP 7 meV per GPa, though a soft crystal's error per GPa can be many times that."}, "notes": ["The remaining notes are on the crystal's structure and ground state.", "The ground state's two gaps alone don't show whether spin–orbit coupling has inverted the bands.", "Without spin–orbit coupling, the gap in r²SCAN+rVV10 of a compound of Pb, Bi or Po can be far wider than the real one, as it is in PbTe and Bi₂Te₃.", "With spin–orbit coupling a gap in r²SCAN+rVV10 is usually too narrow, unless the bands are inverted, so it needn't be nearer the real one than the gap without."], "caution": "Some of these results are doubtful; see the notes after them.", "values": {"gap_slope_with_pressure_meV_per_GPa": 91.0, "gap_slope_with_log_volume_eV": -2.42, "least_direct_gap_slope_with_log_volume_eV": -2.42, "hydrostatic_bulk_modulus_GPa": 26.6}, "structure": {"cell": {"a": 8.6, "c": 5.125}, "sites": [["Na", "3f", 0.2404, 0, 0], ["Ba", "3g", 0.5811, 0, 0.5], ["Bi", "1b", 0, 0, 0.5], ["Bi", "2c", "1/3", "2/3", 0]], "relaxed_in": "r²SCAN+rVV10", "starting_structure": "a measured one from the Crystallography Open Database"}, "ground_state": {"method": "r²SCAN+rVV10", "program": "dft", "energy_above_hull_meV_per_atom": 0, "band_gap_eV": 0.88, "band_gap_with_spin_orbit_eV": 0.51, "magnetic_order": "none"}, "notes_on_the_results": {"notes": ["With 2% less and more volume (steps of 0.02 in ln V), and the shape and atoms relaxed, the pressure changes by +0.55 and −0.51 GPa, which is a bulk modulus of 26.6 GPa. Each 1% of volume changes a by 0.38% and c by 0.23%.", "The r²SCAN+rVV10 gap changes by +45 meV when squeezed and by −52 meV when stretched, so dE/d ln V is −2.42 eV and dE/dP is 91.0 meV per GPa.", "The gap stays direct, so the least direct gap has nearly the same slope.", "Spin–orbit coupling may invert the bands, and these values, which leave it out, could then be far off."]}, "run_times": {"this_property": ["r²SCAN+rVV10 relaxation in a fixed cell, 5 runs (9 atoms, 200 k-points): from 8 s (1 step) to 15 s (3 steps) on 16 vCPUs (AMD EPYC), summing to 58 s.", "r²SCAN+rVV10 single point with band energies, 3 runs (9 atoms, 96 k-points, bands at 24 k-points): 19 to 27 s each on 4 vCPUs (AMD EPYC), summing to 65 s.", "Together these used 20 vCPU-minutes."]}}